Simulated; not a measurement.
{"formula": "C17H11NO", "space_group": "P-1", "property": "relaxed structure and formation energy", "method": {"name": "r²SCAN+rVV10", "program": "dft", "known_error": "On molecular and organic crystals with hydrogen in our tests, none with a Hubbard U, it put 14 formation energies 0.1 eV per atom below their measured enthalpies, and made volumes 5% too small, on average. Its competing phases and elements may have used any of our builds. Put on one zero, their energies agreed within 0.13 meV per atom in nine of ten, but about one magnetic run in fifty ended in another state."}, "notes": ["The hull is built from a list of measured and predicted phases of these elements, in the same method. Most of those were relaxed by a learned potential and then loosely by DFT, which in a few left the potential's cell as it was.", "The formation energy leaves out zero-point energy, which matters with so much hydrogen.", "The cohesive energy is relative to free atoms, and not to free molecules.", "An organic compound can lie far above the hull and still keep, since its bonds change only over high barriers.", "The groups are judged by their atoms' distances, and leave out bonds to metals.", "A label such as C1 counts that element's sites, in the structure's order.", "The formation energy is relative to graphite, H₂ molecules, O₂ molecules and N₂ molecules.", "Our list of phases has no other structure of this formula, so none was compared.", "In a crystal of molecules, the gap in r²SCAN+rVV10 was typically 35 to 45% narrower than by G₀W₀ in our tests."], "values": {"formation_energy_eV_per_atom": 0.009, "energy_above_hull_meV_per_atom": 231, "cohesive_energy_eV_per_atom": 5.47, "band_gap_eV": 2.27, "gap_is_direct": true, "least_direct_gap_eV": 2.27, "density_g_per_cm3": 1.42, "volume_Å3_per_atom": 9.56, "magnetic_order": "none", "covalent_groups_of_non_metals_per_formula_unit": {"C17H11NO": 1}, "dimensions_of_bonding": 0, "is_polar": false, "nearest_neighbours_Å": {"C–H": 1.08, "C–N": 1.16, "C–O": 1.35, "C–C": 1.36}, "neighbours": {"C1, C2, C5, C6, C7, C8, C9, C10, C11, C13 and C16": "1 H at 1.08 Å and 2 C at 1.36 to 1.43 Å (C–C–C 106 to 121°)", "C3, C12 and C14": "3 C at 1.39 to 1.44 Å", "C4 and C15": "2 C at 1.36 to 1.44 Å and 1 O at 1.35 to 1.37 Å", "C17": "1 N at 1.16 Å and 1 C at 1.40 Å (N–C–C 178°)", "H1, H2, H3, H4, H5, H6, H7, H8, H9, H10 and H11": "1 C at 1.08 Å", "O": "2 C at 1.35 and 1.37 Å (109° apart)", "N": "1 C at 1.16 Å"}, "lowest_mixture_of_other_formulas": [{"formula": "C", "share_of_atoms": 0.517}, {"formula": "CH4", "space_group": "I-43m", "share_of_atoms": 0.25, "formation_energy_eV_per_atom": -0.258, "structure_is_from": "the Materials Project"}, {"formula": "NH3·H2O", "space_group": "Pbca", "share_of_atoms": 0.233, "formation_energy_eV_per_atom": -0.675}], "energy_above_that_mixture_meV_per_atom": 231}, "structure": {"cell": {"a": 3.819, "b": 10.686, "c": 14.723, "alpha": 74.14, "beta": 86.53, "gamma": 83.34}, "sites": [["C", "2i", 0.0243, 0.0347, 0.2071], ["C", "2i", 0.0298, 0.3965, 0.4184], ["C", "2i", 0.079, 0.3888, 0.3251], ["C", "2i", 0.0825, 0.5109, 0.752], ["C", "2i", 0.1163, 0.9366, 0.2884], ["C", "2i", 0.1145, 0.5024, 0.8452], ["C", "2i", 0.1262, 0.0156, 0.1192], ["C", "2i", 0.1768, 0.2966, 0.4917], ["C", "2i", 0.2799, 0.2796, 0.3067], ["C", "2i", 0.3068, 0.8206, 0.2823], ["C", "2i", 0.3181, 0.9002, 0.1122], ["C", "2i", 0.314, 0.3801, 0.8846], ["C", "2i", 0.3736, 0.1879, 0.4732], ["C", "2i", 0.4099, 0.8008, 0.1939], ["C", "2i", 0.3933, 0.3203, 0.8122], ["C", "2i", 0.4242, 0.1802, 0.3804], ["C", "2i", 0.4318, 0.3358, 0.9776], ["H", "2i", 0.0169, 0.5746, 0.8818], ["H", "2i", 0.0383, 0.95, 0.3575], ["H", "2i", 0.0567, 0.0925, 0.056], ["H", "2i", 0.1315, 0.5207, 0.5666], ["H", "2i", 0.1268, 0.8746, 0.7889], ["H", "2i", 0.1353, 0.303, 0.5639], ["H", "2i", 0.3251, 0.2736, 0.2344], ["H", "2i", 0.3748, 0.744, 0.3458], ["H", "2i", 0.402, 0.8879, 0.0433], ["H", "2i", 0.4199, 0.9033, 0.635], ["H", "2i", 0.4914, 0.1106, 0.5305], ["O", "2i", 0.2523, 0.4005, 0.7321], ["N", "2i", 0.4707, 0.6978, 0.9456]], "relaxed_in": "r²SCAN+rVV10", "before_relaxation": {"source": "a measured one from the Crystallography Open Database", "space_group": "P-1", "cell": {"a": 3.991, "b": 10.967, "c": 15.118, "alpha": 73.54, "beta": 86.42, "gamma": 81.51}, "sites": [["C", "2i", 0.022, 0.0236, 0.2055], ["C", "2i", 0.0422, 0.3954, 0.4138], ["C", "2i", 0.0774, 0.386, 0.3249], ["C", "2i", 0.0864, 0.5153, 0.752], ["C", "2i", 0.1064, 0.9271, 0.2845], ["C", "2i", 0.125, 0.5055, 0.8413], ["C", "2i", 0.1285, 0.0078, 0.1218], ["C", "2i", 0.2037, 0.3006, 0.4858], ["C", "2i", 0.2719, 0.2783, 0.3082], ["C", "2i", 0.2944, 0.8113, 0.2794], ["C", "2i", 0.3191, 0.8936, 0.115], ["C", "2i", 0.3282, 0.386, 0.881], ["C", "2i", 0.3915, 0.1926, 0.4686], ["C", "2i", 0.4002, 0.7936, 0.1943], ["C", "2i", 0.4063, 0.3282, 0.8118], ["C", "2i", 0.428, 0.1825, 0.3809], ["C", "2i", 0.4382, 0.3394, 0.9741], ["H", "2i", 0.0352, 0.5659, 0.8719], ["H", "2i", 0.0378, 0.939, 0.3417], ["H", "2i", 0.0736, 0.0738, 0.0686], ["H", "2i", 0.0913, 0.5339, 0.5741], ["H", "2i", 0.108, 0.9003, 0.7907], ["H", "2i", 0.1859, 0.3096, 0.5454], ["H", "2i", 0.2976, 0.2703, 0.2484], ["H", "2i", 0.3486, 0.746, 0.3331], ["H", "2i", 0.3923, 0.884, 0.0574], ["H", "2i", 0.4413, 0.8891, 0.6307], ["H", "2i", 0.4922, 0.1272, 0.5169], ["O", "2i", 0.258, 0.4057, 0.7323], ["N", "2i", 0.4708, 0.694, 0.9513]]}}, "measured": ["Measured at an unlisted temperature: a = 3.991 Å, b = 10.967 Å, c = 15.118 Å, α = 73.54°, β = 86.42° and γ = 81.51° (Wang et al., Organic letters, 2016; COD 1555540). The relaxed volume is 8.6% smaller. In the measured cell, the relaxed fractional coordinates put every atom but H within 0.15 Å of its measured place, and every H within 0.34 Å. A measured place of H is often rough, above all where it was found with X-rays, which hardly see H and put it too near the atom that it is bonded to."], "notes_on_the_results": {"notes": ["DFT reaches this structure both by itself and after a learned potential has taken the relaxation's first steps. No distortion of lower symmetry was looked for, except any that an order of spins or orbitals brings, so the crystal may be unstable against one.", "Its volume ends 9% smaller than in the measured structure from which it began. The calculation leaves out thermal and zero-point expansion.", "The strongest bonds, judged by their lengths, form separate C₁₇H₁₁ON groups, and the shortest contact between those is H–H at 2.23 Å. Between atoms other than H it is C–N at 3.31 Å.", "No moments survive from a start with parallel spins.", "The band gap is direct, at the zone-boundary point k = (0.5, 0.5, 0.5). The valence bands are as high at the zone-boundary point k = (0.5, 0.5, 0), to within 0.01 eV. Here k is in the reciprocal axes of the conventional cell."]}, "run_times": {"relaxation_and_ground_state": ["The learned potential PET-MAD, first guess at the structure, which DFT may not use (60 atoms): 65 s on 4 vCPUs (AMD EPYC).", "r²SCAN+rVV10 single point, 2 runs (60 atoms, 16 k-points, spin-polarised): 18 to 29 s each on 16 vCPUs.", "r²SCAN+rVV10 relaxation, 4 runs (60 atoms): from 8 s (20 k-points, 2 steps) to 25 s (72 k-points, 2 steps) on 16 vCPUs, summing to 68 s.", "r²SCAN+rVV10 single point with band energies, 2 runs (60 atoms, 20 k-points): 15 s (bands at 73 k-points) and 29 s (bands at 32 k-points) on 16 vCPUs.", "Together these used 47 vCPU-minutes."]}}